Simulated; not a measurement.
{"formula": "KTl2Cu2F7", "space_group": "I4/mmm", "property": "magnetic ground state among collinear orders", "method": {"name": "r²SCAN", "program": "dft", "known_error": "On oxides and halides that come out as metals without a U in our tests, it told rightly whether a magnet has a net moment or is an antiferromagnet in 25 of 44, and gave moments to 32 of 38 that have no magnetic order. Its competing phases and elements may have used any of our builds. Put on one zero, their energies agreed within 0.13 meV per atom in nine of ten, but about one magnetic run in fifty ended in another state."}, "notes": ["The moments are spins alone, and a site's is that within a sphere whose radius is about 0.4 of its atom's shortest bond.", "A label such as F2 counts that element's sites, in the structure's order.", "The values with spin–orbit coupling rest on a further run, with no atom moved and the spins started along c. All the others leave it out.", "Without a U, r²SCAN can turn an insulating oxide or halide with moments into a metal.", "r²SCAN can give a metal moments that are too large, or that the real one lacks, and can choose the wrong order."], "caution": "Some of these results are doubtful; see the notes after them.", "values": {"magnetic_order": "antiferromagnetic", "kind_of_order_is_decided_in_this_method": true, "net_moment_μB_per_formula_unit": 0.0, "site_moments_μB": {"Cu": [0.74, -0.74], "F2": [0.07, -0.07], "F3": [0.06, -0.06]}, "with_spin_orbit": {"sizes_of_spin_moments_μB": {"Cu": 0.74}}, "without_it_on_the_same_k_points": {"sizes_of_spin_moments_μB": {"Cu": 0.74}}, "list_of_orders": [{"order": "the ground state's order (spins opposed in all of the Cu–Cu pairs at 3.92 Å, none at 4.09 Å and none at 7.47 Å)", "energy_meV_per_magnetic_atom": -15.3}, {"order": "spins opposed in all of the Cu–Cu pairs at 3.92 Å, none at 4.09 Å and all at 7.47 Å", "energy_meV_per_magnetic_atom": -15.0}, {"order": "parallel spins", "energy_meV_per_magnetic_atom": 0}, {"order": "spins opposed in none of the Cu–Cu pairs at 3.92 Å, none at 4.09 Å and all at 7.47 Å", "energy_meV_per_magnetic_atom": 0.2}, {"order": "spins opposed in all of the Cu–Cu pairs at 3.92 Å, all at 4.09 Å and half at 7.47 Å", "energy_meV_per_magnetic_atom": 38}]}, "structure": {"cell": {"a": 4.113, "c": 21.457}, "sites": [["K", "2a", 0, 0, 0], ["Tl", "4e", 0, 0, 0.1819], ["Cu", "4e", 0, 0, 0.4095], ["F", "2b", 0, 0, 0.5], ["F", "4e", 0, 0, 0.3206], ["F", "8g", 0, 0.5, 0.0892]], "relaxed_in": "r²SCAN", "starting_structure": "a calculated one from the Alexandria database"}, "ground_state": {"method": "r²SCAN", "program": "dft", "energy_above_hull_meV_per_atom": 20}, "notes_on_the_results": {"notes": ["By their coarse meshes of k-points, the list's energies can be several meV off.", "Spins are opposed in all of the Cu–Cu pairs at 3.88 Å and in none at 4.11 Å. The spins form (001) layers 3.9 to 6.8 Å apart, two up and two down. The pairs that F bridges at over 140° are Cu–F–Cu at 3.88 Å (180°), all opposed; and Cu–F–Cu at 4.11 Å (178°), all parallel.", "This is the lowest state found from nine collinear starts. The list's distances and energies, per Cu, are from rougher runs with fewer k-points, on the structure relaxed from parallel spins. With the two compared states relaxed and with the full k-points, this state lies 18.5 meV per Cu below parallel spins. The list leaves out further states, from +24 up.", "The Cu ions lie on a symmetry axis and, by a rough count from the net moment, may have their d level partly filled, and no run started from a Jahn–Teller distortion that alternates from ion to ion. So r²SCAN could have missed a gap that needs such a distortion, or an order of the orbitals or charges."]}}